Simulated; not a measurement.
{"material": "amorphous SiO₂/largely crystalline HfO₂ with an oxide layer of C, at 3.6×10¹⁴ cations/cm²", "family": "thinner and thicker dipole layers between amorphous silica and largely crystalline hafnia", "design": {"dopant": "C", "codopant": null, "share": 50, "cations": 4}, "added_cations_1e14_per_cm2": {"C": 3.63}, "method": "Learned potentials made this structure. NEP89 quenched the two films, and PET-MAD relaxed them, and then, with every mass set to 25 u, melted the middle of the stack at 5000 K, held it at 3200 K for 4.5 ps, cooled it to 1400 K in 9 ps and then to 100 K, and relaxed it. r²SCAN at 500 eV (PAW, Γ point, dipole correction) then relaxed it for up to 12 steps, towards 0.12 eV/Å. Atoms tagged 0 stayed where the potentials put them, and those tagged 2 moved as one body. The undoped stacks' and crystalline oxides' values were calculated beforehand in the DFT code, with the same PAW files. A threshold shift is the vacuum step of a blank, which is the same stack with a layer of HfO₂, less this stack's. In trials with C alone, at eight cations a cell, no chain of bonds joined the silica to the hafnia in 12 of 16 cells. The shift of such a cell is that of two separate faces with the oxide between them, and not of a bonded gate stack. About half of the carbon was free CO₂. The blank's layer has as many cations as this one. What HSE06 adds to the blank is taken from a blank with eight. No cell was tested for whether bonds still join the silica to the hafnia.", "check_against_measurements": "At this dose the method failed its check. With La, Al and Y, mean shifts from the blank were 0.165 V off, where predicting no shift gives 0.166, though the three came out in the measured order. From the stack with no layer, which wasn't the check's zero, they were 0.05 V off. The measured values were interpolated or scaled from other doses, and the other elements and quantities are unchecked at this one. No measured shift was compared for C.", "limits": "There is no silicon channel, gate metal or fixed charge, and the layer was put at the interface by hand. The potentials have no explicit long-range electrostatics. PET-MAD's energies favour large dipoles more than r²SCAN's do, so it probably exaggerates differences between layers. The slab's free faces can set its gap. The melt's height is fixed by an assumed volume for each oxide, which the added thickness mostly repeats.", "note": "This is one small glass. Its step scatters from glass to glass by 0.6 to 1.2 V, depending on the layer, so only the mean of many is a prediction. A state's shares are as the DFT code divides it among the atoms, and another division would give other shares.", "zero_of_the_shifts": "The blank only adds HfO₂ to HfO₂, which should shift nothing, yet its vacuum step lies 0.21 ± 0.05 V from that of the stack with no layer, for an unknown cause. So the zero of these shifts is unsure by about that much, and those from the blank were mostly more negative than the measured ones.", "r2SCAN": {"vacuum_step_hafnia_less_silica_eV": -3.26, "slab_gap_eV": 0.475, "highest_filled_state_shares": {"O": 0.93, "Si": 0.07, "Hf": 0.0, "C": 0.0}, "lowest_empty_state_shares": {"O": 0.39, "Si": 0.0, "Hf": 0.61, "C": 0.0}, "threshold_shift_V": 1.599, "largest_force_left_eV_per_angstrom": 0.334, "dopants": {"C": {"effective_coordination_number": 2.21, "oxygen_bond_angstrom": 1.19, "share_of_its_oxygens_on_Si": 0.0, "share_of_its_oxygens_on_Hf": 0.67}}, "Si_O_Si_bridges": 45, "oxygens_on_one_Si": 6, "O_O_bonds": 0}, "structure_from_the_learned_potentials": {"cell_angstrom": [10.5, 10.5, 28.0], "elements": "O Si O O O O Si O O O Si O O O Si O O Si O Si O Si O O O Si O Si Si O Si Si O O O O Si O O O O O Si O O O O O Si Si Si Si O O O O O O O O Si O O Si Si Si O O Si O Si O O Hf O Hf Hf Hf Hf O Hf O Hf Hf O O Hf O Hf O Hf O Hf O O Hf O O O Hf O Hf O O O O O O O O O O Hf O O O O O O O O O O O Hf Hf Hf O Hf O O Hf O O O O Hf O Hf O Hf O O O C O O O O O C O C O O C", "tags": "010100001001101001000101011101000010001111011110110101011011111010010011112211221221121212112222111112212221122121222111122212211112121112222121111111111111", "positions_angstrom": [[2.121, 7.28, 5.041], [6.042, 8.939, 9.717], [10.264, 1.556, 7.776], [2.758, 3.59, 16.646], [2.691, 8.242, 7.53], [8.355, 8.876, 6.595], [4.831, 10.38, 5.924], [0.05, 10.174, 5.815], [4.411, 0.116, 12.01], [6.27, 8.581, 8.163], [0.687, 0.964, 6.552], [2.176, 9.307, 11.337], [1.403, 2.906, 9.846], [10.127, 7.461, 5.412], [1.366, 7.895, 11.291], [0.096, 8.623, 7.828], [5.405, 4.219, 6.191], [4.94, 4.887, 9.884], [1.073, 3.748, 7.381], [0.381, 2.865, 8.535], [3.674, 9.359, 5.346], [9.26, 4.6, 10.163], [3.021, 3.514, 5.518], [6.699, 10.193, 13.255], [0.8, 4.905, 5.057], [7.053, 2.715, 10.571], [5.792, 5.823, 10.955], [2.934, 5.11, 16.109], [0.868, 6.426, 5.624], [3.284, 4.782, 10.196], [1.425, 3.586, 5.805], [3.498, 0.993, 8.147], [4.831, 1.484, 5.45], [4.603, 10.494, 7.517], [6.411, 10.351, 10.431], [6.742, 6.724, 6.433], [9.913, 8.779, 6.365], [4.023, 2.496, 7.749], [3.285, 0.638, 9.7], [8.355, 5.902, 9.812], [3.935, 2.279, 13.856], [8.255, 3.748, 11.148], [6.857, 8.356, 6.677], [2.096, 6.833, 12.317], [5.943, 1.186, 17.783], [9.55, 3.709, 8.876], [7.652, 1.834, 9.41], [1.055, 6.288, 7.243], [1.492, 5.624, 13.247], [7.29, 6.484, 10.905], [1.317, 7.613, 8.133], [9.432, 7.181, 12.952], [0.813, 2.128, 5.402], [10.33, 8.02, 11.854], [2.126, 0.716, 7.295], [2.138, 5.459, 14.738], [1.863, 4.25, 12.382], [6.137, 9.443, 5.681], [6.519, 1.927, 11.936], [1.426, 7.402, 9.736], [3.568, 9.945, 10.785], [8.098, 6.458, 12.33], [10.167, 1.176, 13.065], [5.452, 5.758, 6.804], [6.04, 0.383, 11.933], [3.242, 7.932, 6.012], [4.287, 6.706, 6.197], [4.451, 8.758, 10.085], [4.372, 2.923, 6.206], [5.309, 5.519, 8.41], [1.776, 4.269, 10.714], [7.049, 8.011, 10.553], [8.114, 1.448, 15.787], [10.081, 3.071, 18.844], [2.57, 3.423, 20.938], [4.32, 4.837, 21.424], [6.07, 5.767, 14.776], [8.016, 0.301, 17.38], [4.32, 10.084, 21.437], [6.074, 5.949, 21.144], [6.339, 5.878, 18.166], [9.569, 3.42, 20.942], [0.82, 4.835, 21.424], [2.359, 0.194, 18.576], [9.911, 3.076, 14.363], [2.57, 0.697, 21.141], [9.47, 8.378, 18.895], [4.319, 8.711, 22.909], [7.107, 8.922, 14.659], [7.816, 3.462, 22.897], [5.967, 8.898, 18.767], [7.396, 4.357, 14.478], [9.571, 2.169, 22.526], [2.569, 8.671, 20.954], [4.317, 3.465, 22.895], [0.821, 10.083, 21.437], [8.239, 2.015, 18.666], [6.501, 3.852, 17.2], [0.896, 4.54, 19.337], [2.502, 7.412, 18.825], [5.922, 7.576, 14.048], [7.822, 4.835, 21.427], [0.82, 6.269, 22.955], [9.449, 9.494, 17.266], [4.321, 1.026, 22.954], [6.067, 3.425, 20.94], [6.068, 8.672, 20.954], [0.564, 7.261, 18.951], [7.576, 4.634, 19.333], [0.821, 1.025, 22.956], [0.823, 3.464, 22.895], [10.422, 5.992, 13.503], [2.57, 7.416, 22.533], [2.527, 5.839, 17.552], [7.826, 6.269, 22.958], [9.57, 0.692, 21.146], [6.072, 0.698, 21.144], [1.361, 2.093, 18.618], [4.847, 7.266, 18.591], [7.746, 9.912, 19.31], [1.297, 9.338, 14.768], [9.572, 5.947, 21.14], [9.568, 8.669, 20.953], [4.32, 6.27, 22.953], [6.413, 2.945, 18.975], [7.819, 10.083, 21.439], [6.071, 2.173, 22.525], [7.576, 7.399, 18.805], [2.685, 3.807, 18.628], [9.663, 3.856, 17.134], [2.496, 8.914, 17.682], [2.571, 2.174, 22.523], [4.234, 2.138, 18.696], [2.569, 5.949, 21.139], [4.545, 4.615, 19.22], [0.712, 9.994, 19.377], [8.124, 3.401, 15.983], [7.821, 1.024, 22.959], [9.572, 7.415, 22.533], [0.82, 8.71, 22.909], [6.072, 7.418, 22.535], [4.283, 9.986, 19.342], [7.816, 8.709, 22.911], [6.976, 6.41, 16.386], [1.278, 10.136, 15.589], [6.653, 9.382, 16.749], [3.875, 0.755, 16.979], [0.291, 5.057, 10.643], [8.837, 8.146, 14.124], [4.483, 5.462, 15.885], [10.029, 2.123, 13.698], [5.654, 3.464, 10.087], [4.657, 1.325, 17.74], [4.796, 4.35, 13.284], [1.244, 0.474, 16.406], [4.366, 3.295, 13.554]]}, "structure_after_r2SCAN": {"cell_angstrom": [10.5, 10.5, 28.0], "elements": "O Si O O O O Si O O O Si O O O Si O O Si O Si O Si O O O Si O Si Si O Si Si O O O O Si O O O O O Si O O O O O Si Si Si Si O O O O O O O O Si O O Si Si Si O O Si O Si O O Hf O Hf Hf Hf Hf O Hf O Hf Hf O O Hf O Hf O Hf O Hf O O Hf O O O Hf O Hf O O O O O O O O O O Hf O O O O O O O O O O O Hf Hf Hf O Hf O O Hf O O O O Hf O Hf O Hf O O O C O O O O O C O C O O C", "tags": "010100001001101001000101011101000010001111011110110101011011111010010011112211221221121212112222111112212221122121222111122212211112121112222121111111111111", "positions_angstrom": [[2.121, 7.28, 5.041], [5.997, 8.947, 9.685], [10.264, 1.556, 7.776], [3.048, 3.543, 16.039], [2.691, 8.242, 7.53], [8.355, 8.876, 6.595], [4.831, 10.38, 5.924], [0.05, 10.174, 5.815], [4.43, 0.12, 11.972], [6.27, 8.581, 8.163], [0.687, 0.964, 6.552], [2.146, 9.371, 11.304], [1.375, 2.909, 9.854], [10.127, 7.461, 5.412], [1.369, 7.953, 11.208], [0.096, 8.623, 7.828], [5.405, 4.219, 6.191], [4.876, 4.877, 9.859], [1.073, 3.748, 7.381], [0.381, 2.865, 8.535], [3.674, 9.359, 5.346], [9.195, 4.594, 10.058], [3.021, 3.514, 5.518], [6.738, 10.149, 13.117], [0.8, 4.905, 5.057], [6.984, 2.696, 10.409], [5.777, 5.76, 11.029], [3.212, 5.115, 15.688], [0.868, 6.426, 5.624], [3.216, 4.864, 10.126], [1.425, 3.586, 5.805], [3.498, 0.993, 8.147], [4.831, 1.484, 5.45], [4.603, 10.494, 7.517], [6.401, 10.344, 10.357], [6.742, 6.724, 6.433], [9.913, 8.779, 6.365], [4.023, 2.496, 7.749], [3.272, 0.67, 9.701], [8.289, 5.903, 9.691], [3.346, 2.075, 13.44], [8.196, 3.757, 11.039], [6.857, 8.356, 6.677], [2.105, 6.889, 12.203], [5.94, 1.334, 17.025], [9.555, 3.731, 8.794], [7.484, 1.947, 9.177], [1.055, 6.288, 7.243], [1.486, 5.682, 13.086], [7.262, 6.47, 10.803], [1.317, 7.613, 8.133], [9.444, 7.192, 12.801], [0.813, 2.128, 5.402], [10.311, 8.009, 11.689], [2.126, 0.716, 7.295], [2.274, 5.603, 14.492], [1.814, 4.288, 12.274], [6.137, 9.443, 5.681], [6.547, 1.918, 11.848], [1.469, 7.387, 9.707], [3.562, 9.97, 10.761], [8.086, 6.437, 12.231], [9.891, 1.149, 11.88], [5.452, 5.758, 6.804], [6.06, 0.385, 11.844], [3.242, 7.932, 6.012], [4.287, 6.706, 6.197], [4.408, 8.765, 10.053], [4.372, 2.923, 6.206], [5.309, 5.519, 8.41], [1.714, 4.325, 10.617], [6.97, 7.987, 10.529], [8.171, 1.415, 15.145], [10.072, 3.053, 18.07], [2.67, 3.272, 20.247], [4.42, 4.686, 20.733], [5.961, 5.682, 13.761], [8.025, 0.315, 16.736], [4.42, 9.933, 20.746], [6.175, 5.798, 20.452], [6.5, 5.878, 17.083], [9.669, 3.268, 20.251], [0.92, 4.684, 20.733], [2.427, 0.144, 17.751], [9.812, 2.882, 13.426], [2.67, 0.546, 20.45], [9.56, 8.332, 18.15], [4.419, 8.559, 22.218], [6.984, 8.631, 14.293], [7.916, 3.311, 22.205], [6.054, 8.748, 18.131], [7.312, 4.289, 13.709], [9.671, 2.017, 21.834], [2.669, 8.52, 20.263], [4.417, 3.314, 22.203], [0.921, 9.932, 20.746], [8.273, 1.951, 18.033], [6.716, 3.88, 16.412], [0.946, 4.427, 18.662], [2.571, 7.447, 18.195], [5.698, 7.559, 13.338], [7.922, 4.684, 20.736], [0.92, 6.118, 22.263], [9.516, 9.566, 16.621], [4.421, 0.875, 22.263], [6.167, 3.274, 20.249], [6.168, 8.521, 20.263], [0.651, 7.195, 18.203], [7.68, 4.598, 18.607], [0.921, 0.874, 22.264], [0.923, 3.312, 22.203], [10.425, 6.017, 13.407], [2.671, 7.265, 21.842], [2.742, 5.71, 17.15], [7.926, 6.118, 22.266], [9.67, 0.541, 20.455], [6.172, 0.546, 20.452], [1.314, 2.003, 17.837], [5.024, 7.096, 17.826], [7.837, 9.789, 18.654], [1.189, 8.986, 14.276], [9.672, 5.796, 20.448], [9.668, 8.517, 20.261], [4.42, 6.119, 22.262], [6.454, 3.038, 18.234], [7.919, 9.931, 20.748], [6.171, 2.022, 21.833], [7.745, 7.31, 17.89], [2.734, 3.638, 18.007], [9.715, 3.817, 16.344], [2.585, 8.825, 16.905], [2.671, 2.022, 21.832], [4.022, 1.791, 18.012], [2.669, 5.798, 20.447], [4.666, 4.304, 18.541], [0.886, 9.856, 18.688], [8.239, 3.35, 15.091], [7.921, 0.873, 22.268], [9.672, 7.264, 21.842], [0.921, 8.559, 22.218], [6.172, 7.267, 21.844], [4.335, 9.768, 18.641], [7.916, 8.558, 22.219], [7.054, 6.548, 15.316], [1.263, 9.892, 14.971], [6.611, 9.383, 16.236], [4.005, 0.581, 16.154], [0.222, 5.09, 10.57], [8.868, 8.206, 13.903], [4.757, 5.502, 15.431], [9.82, 2.013, 12.63], [5.499, 3.449, 10.146], [4.655, 1.22, 16.982], [4.504, 4.052, 13.052], [1.342, 0.356, 15.644], [3.918, 3.048, 13.24]]}, "run_times": ["melt and quench of 2 cells with the learned potential PET-MAD, 64 runs (156 atoms): 2,138 to 4,787 s each on 4 vCPUs (AMD EPYC, Intel Xeon).", "r²SCAN relaxation, 121 runs (156 atoms): 128 to 679 s each on 16 vCPUs (AMD EPYC, Intel Xeon).", "HSE06 single point, 3 runs (156 atoms): 426 to 552 s each on 16 vCPUs (AMD EPYC)."]}